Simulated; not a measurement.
{"formula": "C16H14IN5", "space_group": "P2_1", "property": "band gap", "method": {"name": "HSE06, without phonons or spin–orbit coupling, but for the values that name the coupling", "program": "dft", "known_error": "In our tests on crystals of molecules or rare-gas atoms, HSE06's gap was 2 to 4.6 eV narrower than our G₀W₀'s and 3.8 narrower than one measured band gap, though 0.3 above one edge of absorption."}, "notes": ["HSE06's band edges were sought on its k-mesh, at points where the ground state's bands lie at or near their edges, and where its own levels pointed to a narrower gap. So a place that symmetry doesn't fix is usually taken from those bands, and is only rough.", "The change that spin–orbit coupling makes to the gap is from HSE06 made self-consistent with it.", "Coordinates of k are in the reciprocal axes of the conventional cell."], "values": {"band_gap_eV": 4.63, "gap_type": "indirect", "valence_top_at": "zone-boundary point k = (0.5, 0, −0.5)", "conduction_bottom_at": "near k = (0.04, 0.28, 0.06)", "least_direct_gap_eV": 4.7, "least_direct_gap_at": "near k = (0.29, 0.06, 0.06)", "band_gap_with_spin_orbit_eV": 4.62, "least_direct_gap_with_spin_orbit_eV": 4.69}, "structure": {"cell": {"a": 8.216, "b": 8.382, "c": 11.369, "beta": 102.98}, "sites": [["C", "2a", 0.0166, -0.0002, 0.3965], ["C", "2a", 0.054, 0.0923, 0.2885], ["C", "2a", 0.0571, 0.2267, 0.693], ["C", "2a", 0.107, 0.3674, 0.6459], ["C", "2a", 0.1727, 0.1084, 0.7374], ["C", "2a", 0.2075, 0.4329, 0.1826], ["C", "2a", 0.2103, 0.1982, 0.3211], ["C", "2a", 0.2387, 0.5, 0.078], ["C", "2a", 0.2489, 0.2741, 0.2099], ["C", "2a", 0.2744, 0.3883, 0.644], ["C", "2a", 0.3124, 0.4126, 0], ["C", "2a", 0.3286, 0.9877, 0.4575], ["C", "2a", 0.325, 0.1859, 0.1332], ["C", "2a", 0.3403, 0.13, 0.7358], ["C", "2a", 0.3565, 0.2548, 0.0296], ["C", "2a", 0.3907, 0.2701, 0.6893], ["H", "2a", 0.0328, 0.5822, 0.5456], ["H", "2a", 0.0547, 0.6657, 0.7494], ["H", "2a", 0.0735, 0.7111, 0.3056], ["H", "2a", 0.0704, 0.0071, 0.219], ["H", "2a", 0.1334, -0.0012, 0.7735], ["H", "2a", 0.1535, 0.5029, 0.2441], ["H", "2a", 0.1901, 0.2926, 0.3835], ["H", "2a", 0.3129, 0.4971, 0.6065], ["H", "2a", 0.3362, 0.4651, 0.9184], ["H", "2a", 0.3615, 0.0633, 0.1558], ["H", "2a", 0.4304, 0.0371, 0.7695], ["H", "2a", 0.416, 0.186, 0.9705], ["H", "2a", 0.4671, 0.1498, 0.3909], ["H", "2a", 0.5207, 0.2869, 0.6867], ["N", "2a", 0.1756, 0.9376, 0.4652], ["N", "2a", 0.1943, 0.8193, 0.5484], ["N", "2a", 0.3529, 0.8015, 0.587], ["N", "2a", 0.3519, 0.099, 0.3784], ["N", "2a", 0.4424, 0.9035, 0.5343], ["I", "2a", 0.1767, 0.7413, 0.0389]], "relaxed_in": "r²SCAN+rVV10", "starting_structure": "a measured one from the Crystallography Open Database"}, "ground_state": {"method": "r²SCAN+rVV10", "program": "dft", "energy_above_hull_meV_per_atom": 271, "band_gap_eV": 3.71, "band_gap_with_spin_orbit_eV": 3.7, "magnetic_order": "none"}, "notes_on_the_results": {"notes": ["The remaining notes are on the crystal's structure and ground state.", "Its volume ends 6% smaller than in the measured structure from which it began. The calculation leaves out thermal and zero-point expansion."]}, "run_times": {"this_property": ["HSE06 single point with band energies (72 atoms, 12 k-points, bands at 8 k-points): 62 s on 32 vCPUs (Intel Xeon).", "HSE06 single point with band energies (72 atoms, 6 k-points, bands at 3 k-points): 68 s on 16 vCPUs (Intel Xeon).", "HSE06+SOC single point with band energies (72 atoms, 6 k-points, bands at 3 k-points): 7.9 min on 32 vCPUs (Intel Xeon).", "Together these used 5.0 vCPU-hours."]}}